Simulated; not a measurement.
{"formula": "Sr2ZnAl", "space_group": "R3m", "property": "relaxed structure and formation energy", "method": {"name": "r²SCAN+rVV10", "program": "dft", "known_error": "On layered crystals in our tests, it missed measured formation enthalpies by 0.08 eV per atom and volumes by 1.9% on average. Its competing phases and elements may have used any of our builds. Put on one zero, their energies agreed within 0.13 meV per atom in nine of ten, but about one magnetic run in fifty ended in another state."}, "notes": ["A learned potential took the relaxation's first steps, and DFT finished it. No distortion of lower symmetry was looked for, except any that an order of spins or orbitals brings, so the crystal may be unstable against one.", "The hull is built from a list of measured and predicted phases of these elements, in the same method. Most of those were relaxed by a learned potential and then loosely by DFT, which in a few left the potential's cell as it was.", "The states at the Fermi level are averaged over about 0.1 eV.", "A label such as Sr1 counts that element's sites, in the structure's order.", "Our list of phases has no other structure of this formula, so none was compared."], "caution": "Some of these results are doubtful; see the notes after them.", "structure": {"cell": {"a": 4.49, "c": 24.187}, "sites": [["Sr", "3a", 0, 0, 0], ["Sr", "3a", 0, 0, 0.1783], ["Zn", "3a", 0, 0, 0.4219], ["Al", "3a", 0, 0, 0.7566]], "relaxed_in": "r²SCAN+rVV10", "before_relaxation": {"source": "a calculated one from the Alexandria database", "space_group": "R3m", "cell": {"a": 4.547, "c": 24.08}, "sites": [["Sr", "3a", 0, 0, 0], ["Sr", "3a", 0, 0, 0.1764], ["Zn", "3a", 0, 0, 0.4211], ["Al", "3a", 0, 0, 0.7552]]}}, "values": {"formation_energy_eV_per_atom": -0.205, "energy_above_hull_meV_per_atom": 18, "cohesive_energy_eV_per_atom": 2.53, "band_gap_eV": 0.0, "states_at_fermi_level_per_eV_per_atom": 0.83, "unenhanced_sommerfeld_coefficient_mJ_per_K2_per_mol_of_atoms": 1.96, "density_g_per_cm3": 3.16, "volume_Å3_per_atom": 35.18, "magnetic_order": "ferromagnetic", "kind_of_order_is_decided_in_this_method": false, "net_moment_μB_per_formula_unit": 0.17, "dimensions_of_bonding": 2, "is_polar": true, "nearest_neighbours_Å": {"Zn–Al": 2.59, "Sr–Al": 3.36, "Sr–Zn": 3.36}, "neighbours": {"Sr1": "3 Zn at 3.36 Å and 3 Al at 3.38 Å", "Sr2": "3 Al at 3.36 Å and 3 Zn at 3.38 Å", "Zn": "3 Al at 2.59 Å and 6 Sr (3 at 3.36 and 3 at 3.38 Å)", "Al": "3 Zn at 2.59 Å and 6 Sr (3 at 3.36 and 3 at 3.38 Å)"}, "lowest_mixture_of_other_formulas": [{"formula": "SrZn", "space_group": "Pnma", "share_of_atoms": 0.5, "formation_energy_eV_per_atom": -0.184, "structure_is_from": "the Materials Project"}, {"formula": "Sr8Al7", "space_group": "P2_13", "share_of_atoms": 0.312, "formation_energy_eV_per_atom": -0.245, "structure_is_from": "the Materials Project"}, {"formula": "Sr4Al5", "space_group": "P6_3/mmc", "share_of_atoms": 0.188, "formation_energy_eV_per_atom": -0.288, "structure_is_by_analogy": true}], "energy_above_that_mixture_meV_per_atom": 18}, "notes_on_the_results": {"notes": ["The strongest bonds, judged by their lengths, form layers, and the shortest contact between those is Sr–Sr at 4.56 Å.", "The formation energy is relative to fcc Sr (ferromagnetic in r²SCAN+rVV10, unlike the real metal; the moments lower that metal by about 8 meV per Sr atom), hcp Zn and fcc Al.", "The relaxed crystal is itself among the listed phases, one from Alexandria.", "The magnetic order is undecided, since no order with opposed spins was tried. DFT often gives a metal weak moments that the real one lacks, so this one's may not be real."]}, "run_times": {"relaxation_and_ground_state": ["The learned potential PET-MAD, first guess at the structure, which DFT may not use (4 atoms): 15 s on 4 vCPUs (AMD EPYC).", "r²SCAN+rVV10 single point, 4 runs (4 atoms): from 11 s to 23 s (both of those: 256 k-points, spin-polarised, light settings) on 4 vCPUs, summing to 65 s.", "r²SCAN+rVV10 relaxation, 4 runs (4 atoms): from 64 s (1,728 k-points, 6 steps) to 11 min (1,728 k-points, spin-polarised, 7 steps) on 4 vCPUs, summing to 16 min.", "r²SCAN+rVV10 single point with band energies (4 atoms, 1,728 k-points, bands at 180 k-points, spin-polarised): 3.2 min on 4 vCPUs (Intel Xeon 6975P-C).", "Together these used 83 vCPU-minutes."]}}